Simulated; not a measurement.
{"molecule": "N2", "what": "The cross section and rate for the ionisation of nitrogen by electrons, with its polarisability, in the gas", "formula": "N2", "smiles": "N#N", "about": "Each species is calculated as one molecule in vacuum, in its lowest form found. Molecules are chosen to fill series, and some have never been made.", "series": ["The ions of N2Hₙ, in the gas", "The ions of N2Fₙ, in the gas", "The ions of the elements' diatomic molecules, in the gas", "The ions of diatomic nitrides, in the gas"], "method": {"structure": "The lowest form found of the neutral, a singlet, from starts that the learned potential OrbMol-v2 proposed. It was relaxed in ωB97X-D3(BJ), in PySCF.", "cross_section": "The binary-encounter-Bethe (BEB) model of Kim and Rudd (Phys. Rev. A 50, 3954), a formula with no fitted constant, on the binding and kinetic energies of Hartree–Fock orbitals from PySCF 2.15.1. Those are in def2-TZVP. The level with the largest share (100%) of the orbital that ωB97X-D3(BJ)'s ion lacks is moved to ωB97M-V's vertical ionisation energy, as is any that lies above that, and the others keep Hartree–Fock's energies, which are often too deep. The rates depend strongly on those levels, so they're rougher than the peak. It's the total over all the ions that a collision gives, but leaves out excitation followed by autoionisation. Orbitals of like energies are listed together.", "on_G₀W₀'s_levels": "The same sum, on ωB97X-D3(BJ)'s orbitals in that basis, with their binding energies from PySCF's G₀W₀ (density-fitted, by analytic continuation), and with no level moved. Each estimates a band of the photoelectron spectrum, without spin–orbit coupling, though beyond about 20 eV a real band often breaks up into satellites. Levels that DFT puts deeper than 40 eV only keep DFT's energies, and are marked so. A level's make-up is Löwdin's, in the free atoms' orbitals.", "dipole_and_polarisability": "ωB97M-V without its VV10 term, in PySCF, with all electrons in x2c-TZVPPall and diffuse functions. The polarisability is the electronic part alone, from the dipole in small static fields."}, "checks_against_measurements": ["On 13 measured peak cross sections of main-group molecules (etchants, CO2 and halides of Si, Ga, Ge and Sn), BEB on Hartree–Fock's levels is off by a mean of 1.54 Å² (20.6%), and it misses the limits that were set beforehand (20% in values, 50% in their differences, and 85% of those with the right sign). Its mean signed error is -9.8%, and its largest is 3.71 Å². Its differences between related molecules are 38% off, and 10 of the 11 that are clearly not zero have the right sign. On those 13, BEB on G₀W₀'s levels is off by 22.7%, and misses the limits too. On 7 more (alcohols, oxides of nitrogen and C2H2), which are too few to judge, the two are off by 12.5% and 20.6%, or 16.1% and 19.5% with a rough value for SiMe4.", "The rates, and the cross sections away from the peak, aren't checked.", "On 240 measured photoelectron bands up to 20 eV, of 50 small closed-shell molecules with no metal (matched in order), G₀W₀ is off by a mean of 0.24 eV (1.6%) and at most 1.0 eV, which passes the limit of 3% that was set beforehand. On 58 measured first bands of closed shells, many with heavy atoms, G₀W₀ is off by a mean of 0.15 eV (1.3%) and at most 0.5 eV, which passes the limit of 3% that was set beforehand. Radicals' aren't checked.", "On 16 measured polarisabilities (of hydrides, halides, three metallocenes and OsO4), ωB97M-V is off by a mean of 0.31 Å³ (3.6%), which passes the limit of 6% that was set beforehand, as do its trends. Its mean signed error is -2.2%, and its largest is 0.93 Å³. Its differences between related molecules are 11% off, and 23 of the 23 that are clearly not zero have the right sign."], "doubts": ["Some of these results are doubtful; see the notes after them."], "vertical_ionisation_energy_eV": {"ωB97M-V": 15.97, "PBE0-D3(BJ)": 15.75, "r²SCAN-D4": 15.58, "B2GP-PLYP-D3(BJ)": 15.61, "CCSD(T)": 15.59}, "Hartree–Fock_orbitals_[binding_eV,kinetic_eV,electrons]": [[16.8, 44.3, 4], [17.3, 55.2, 2, "moved to the ionisation energy"], [21.1, 62.4, 2], [40.2, 69.9, 2], [426.7, 602.1, 4]], "BEB_cross_section_Å²": {"20 eV": 0.331, "30 eV": 1.25, "50 eV": 2.18, "70 eV": 2.52, "100 eV": 2.63, "200 eV": 2.29, "500 eV": 1.43, "1000 eV": 0.894}, "its_peak": {"eV": 98, "Å²": 2.63}, "BEB_rate_coefficient_for_Maxwellian_electrons_m³_per_s": {"kT = 2 eV": {"value": 4.9e-18, "with_the_methods'_highest_and_lowest_ionisation_energies": [4.9e-18, 5.4e-18]}, "kT = 3 eV": {"value": 1e-16, "with_the_methods'_highest_and_lowest_ionisation_energies": [1e-16, 1.1e-16]}, "kT = 5 eV": {"value": 1.3e-15, "with_the_methods'_highest_and_lowest_ionisation_energies": [1.3e-15, 1.4e-15]}, "kT = 10 eV": {"value": 1.1e-14, "with_the_methods'_highest_and_lowest_ionisation_energies": [1.1e-14, 1.2e-14]}}, "on_G₀W₀'s_levels": {"G₀W₀_levels_[binding_eV,kinetic_eV,electrons,make-up]": [[15.8, 55.3, 2, "63% N 2p, 31% N 2s"], [16.9, 46.6, 4, "97% N 2p"], [19.1, 64.0, 2, "56% N 2s, 44% N 2p"], [34.9, 71.1, 2, "68% N 2s, 29% N 2p"], [394.9, 601.3, 4, "100% N 1s", "DFT's"]], "BEB_cross_section_Å²": {"20 eV": 0.339, "30 eV": 1.29, "50 eV": 2.26, "70 eV": 2.61, "100 eV": 2.72, "200 eV": 2.37, "500 eV": 1.49, "1000 eV": 0.928}, "its_peak": {"eV": 98, "Å²": 2.72}, "BEB_rate_coefficient_for_Maxwellian_electrons_m³_per_s": {"kT = 2 eV": 5e-18, "kT = 3 eV": 1e-16, "kT = 5 eV": 1.4e-15, "kT = 10 eV": 1.2e-14}, "agreement": "Its first level, at 15.77 eV, is 1% below ωB97M-V's vertical ionisation energy. Its peak is 3% above that on Hartree–Fock's levels, and its rate at kT = 3 eV is 3% above theirs."}, "in_ωB97M-V": {"dipole_moment_D": 0.0, "mean_polarisability_Å³": 1.78}, "atoms_in_ωB97X-D3(BJ)_Å": "N 0.000 0.000 0.000; N -1.090 0.043 0.029", "notes_on_the_results": {"doubts": ["ωB97M-V's vertical ionisation energy is 0.39 eV (3%) above the measured value that our check had for this molecule. CCSD(T) is within 0.01 eV of it.", "ωB97M-V is 0.38 eV from CCSD(T) for the vertical ionisation energy, so the main value is unsure."]}, "run_times": ["ωB97X-D3(BJ) relaxations of a neutral species, with its vibrations, and its single points in four functionals and with spin–orbit coupling, and its ions at that structure, its Hartree–Fock orbitals and its dipole in small fields, in PySCF (2 atoms): 27 s on 4 vCPUs (AMD EPYC).", "ωB97X-D3(BJ) single points of a neutral and its cation, with the neutral's Hartree–Fock orbitals and G0W0 levels, in PySCF (2 atoms): 6 s on 4 vCPUs (AMD EPYC)."]}